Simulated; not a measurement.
{"formula": "La2CuZn3", "space_group": "Fmmm", "property": "relaxed structure and formation energy", "method": {"name": "r²SCAN", "program": "dft", "known_error": "On alloys and other crystals with few anions or none in our tests, it missed measured formation enthalpies by 0.05 eV per atom and volumes by 1.5% on average. Its competing phases and elements may have used any of our builds. Put on one zero, their energies agreed within 0.13 meV per atom in nine of ten, but about one magnetic run in fifty ended in another state."}, "notes": ["The hull is built from a list of measured and predicted phases of these elements, in the same method. Most of those were relaxed by a learned potential and then loosely by DFT, which in a few left the potential's cell as it was.", "In our tests the cohesive energies of 22 transition metals missed by 0.4 eV per atom on average, and a compound carries its elements' errors in proportion.", "The states at the Fermi level are averaged over about 0.1 eV.", "A label such as La1 counts that element's sites, in the structure's order.", "The formation energy is relative to double hcp La, fcc Cu and hcp Zn.", "This is the lowest state found from eight collinear starts."], "structure": {"cell": {"a": 7.393, "b": 9.1, "c": 15.768}, "sites": [["La", "8f", 0.25, 0.25, 0.25], ["La", "8g", 0.2436, 0, 0], ["Cu", "8i", 0, 0, 0.1672], ["Zn", "8i", 0, 0, 0.332], ["Zn", "16m", 0, 0.2488, 0.084]], "relaxed_in": "r²SCAN", "before_relaxation": {"source": "a calculated one from the Alexandria database", "space_group": "Fmmm", "cell": {"a": 7.267, "b": 9.249, "c": 15.938}, "sites": [["La", "8f", 0.25, 0.25, 0.25], ["La", "8g", 0.2429, 0, 0], ["Cu", "8i", 0, 0, 0.167], ["Zn", "8i", 0, 0, 0.332], ["Zn", "16m", 0, 0.249, 0.084]]}}, "values": {"formation_energy_eV_per_atom": -0.318, "energy_above_hull_meV_per_atom": 31, "cohesive_energy_eV_per_atom": 3.01, "band_gap_eV": 0.0, "states_at_fermi_level_per_eV_per_atom": 0.72, "unenhanced_sommerfeld_coefficient_mJ_per_K2_per_mol_of_atoms": 1.7, "density_g_per_cm3": 6.73, "volume_Å3_per_atom": 22.1, "magnetic_order": "none", "dimensions_of_bonding": 3, "is_polar": false, "nearest_neighbours_Å": {"Cu–Zn": 2.6, "La–Zn": 3.18}, "neighbours": {"La1": "8 Zn at 3.20 Å, 4 Cu at 3.21 Å and 2 La at 3.70 Å", "La2": "10 Zn (4 at 3.18, 4 at 3.25 and 2 at 3.26 Å), 2 Cu at 3.19 Å and 2 La at 3.60 and 3.79 Å", "Cu": "3 Zn (1 at 2.60 and 2 at 2.62 Å) and 6 La (2 at 3.19 and 4 at 3.21 Å)", "Zn1": "1 Cu at 2.60 Å, 2 Zn at 2.64 Å and 6 La (4 at 3.20 and 2 at 3.26 Å)", "Zn2": "1 Cu at 2.62 Å, 2 Zn at 2.64 and 2.65 Å and 6 La (2 at 3.18, 2 at 3.20 and 2 at 3.25 Å)"}, "lowest_mixture_of_other_formulas": [{"formula": "LaZn2", "space_group": "Imma", "share_of_atoms": 0.75, "formation_energy_eV_per_atom": -0.4, "structure_is_from": "the Materials Project"}, {"formula": "LaCu2", "space_group": "P6/mmm", "share_of_atoms": 0.25, "formation_energy_eV_per_atom": -0.195, "structure_is_from": "the Materials Project"}], "energy_above_that_mixture_meV_per_atom": 31}, "notes_on_the_results": {"notes": ["DFT reaches this structure both by itself and after a learned potential has taken the relaxation's first steps. No distortion of lower symmetry was looked for, except any that an order of spins or orbitals brings, so the crystal may be unstable against one.", "Another structure of this formula, one from Alexandria in space group Pmm2, lies 5 meV per atom below the crystal, which counts as a tie, and has nearly the same volume."]}, "run_times": {"relaxation_and_ground_state": ["The learned potential PET-MAD, first guess at the structure, which DFT may not use (12 atoms): 16 s on 4 vCPUs (AMD EPYC).", "r²SCAN single point, 9 runs (12 atoms): from 14 s (144 k-points, light settings) to 36 s (128 k-points, spin-polarised, light settings) on 4 vCPUs, summing to 3.8 min.", "r²SCAN single point, 8 runs (spin-polarised): from 16 s (24 atoms, 64 k-points, light settings) to 64 s (12 atoms, 320 k-points) on 16 vCPUs, summing to 3.8 min.", "r²SCAN relaxation, 2 runs (12 atoms, 189 k-points, spin-polarised, 6 steps): 28 to 33 s each on 16 vCPUs (AMD EPYC).", "r²SCAN relaxation (12 atoms, 63 k-points, 4 steps): 17 s on 4 vCPUs (Intel Xeon).", "r²SCAN single point with band energies (12 atoms, 189 k-points, bands at 160 k-points): 13 s on 16 vCPUs (AMD EPYC).", "Together these used 98 vCPU-minutes."]}}